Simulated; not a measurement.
{"formula": "Ca2Pd3Al", "space_group": "R-3m", "property": "relaxed structure and formation energy", "method": {"name": "r²SCAN", "program": "dft", "known_error": "On alloys and other crystals with few anions or none in our tests, it missed measured formation enthalpies by 0.05 eV per atom and volumes by 1.5% on average. Its competing phases and elements may have used one too. Put on one zero, their energies agreed within 0.13 meV per atom in nine of ten, but about one magnetic run in fifty ended in another state."}, "notes": ["A learned potential took the relaxation's first steps, and DFT finished it. No distortion of lower symmetry was looked for, except any that an order of spins or orbitals brings, so the crystal may be unstable against one.", "The hull is built from a list of measured and predicted phases of these elements, in the same method. Most of those were relaxed by a learned potential and then loosely by DFT, which in a few left the potential's cell as it was.", "In our tests the cohesive energies of 22 transition metals missed by 0.4 eV per atom on average, and a compound carries its elements' errors in proportion.", "The states at the Fermi level are averaged over about 0.1 eV.", "The formation energy is relative to fcc Ca, fcc Pd (ferromagnetic in r²SCAN, unlike the real metal; the moments lower it by about 10 meV per atom) and fcc Al.", "Our list of phases has no other structure of this formula, so none was compared."], "values": {"formation_energy_eV_per_atom": -0.818, "energy_above_hull_meV_per_atom": 0, "cohesive_energy_eV_per_atom": 4.16, "band_gap_eV": 0.0, "states_at_fermi_level_per_eV_per_atom": 0.41, "unenhanced_sommerfeld_coefficient_mJ_per_K2_per_mol_of_atoms": 0.97, "density_g_per_cm3": 6.26, "volume_Å3_per_atom": 18.85, "magnetic_order": "none", "dimensions_of_bonding": 3, "is_polar": false, "nearest_neighbours_Å": {"Pd–Al": 2.61, "Ca–Pd": 2.99}, "neighbours": {"Ca": "9 Pd (3 at 2.99 and 6 at 3.24 Å), 4 Ca (1 at 3.13 and 3 at 3.40 Å) and 3 Al at 3.31 Å", "Pd": "2 Al at 2.61 Å, 4 Pd at 2.83 Å and 6 Ca (2 at 2.99 and 4 at 3.24 Å) [icosahedron]", "Al": "6 Pd at 2.61 Å and 6 Ca at 3.31 Å [icosahedron]"}, "lowest_mixture_of_other_formulas": [{"formula": "Ca2Pd2Al", "space_group": "C2/c", "share_of_atoms": 0.5, "formation_energy_eV_per_atom": -0.787, "structure_is_from": "the Materials Project"}, {"formula": "Ca3Pd7Al2", "space_group": "R-3m", "share_of_atoms": 0.4, "formation_energy_eV_per_atom": -0.805, "structure_is_by_analogy": true}, {"formula": "CaPd2", "space_group": "Fd-3m", "share_of_atoms": 0.1, "formation_energy_eV_per_atom": -0.716, "structure_is_from": "the Materials Project"}], "energy_above_that_mixture_meV_per_atom": -31}, "structure": {"cell": {"a": 5.668, "c": 12.194}, "sites": [["Ca", "6c", 0, 0, 0.3718], ["Pd", "9d", 0.5, 0, 0.5], ["Al", "3a", 0, 0, 0]], "relaxed_in": "r²SCAN", "before_relaxation": {"source": "a calculated one from the Alexandria database", "space_group": "R-3m", "cell": {"a": 5.712, "c": 12.278}, "sites": [["Ca", "6c", 0, 0, 0.372], ["Pd", "9d", 0.5, 0, 0.5], ["Al", "3a", 0, 0, 0]]}}, "notes_on_the_results": {"notes": ["The relaxed crystal is itself among the listed phases, one from Alexandria.", "No lower state came from starting with parallel spins."]}, "run_times": {"relaxation_and_ground_state": ["The learned potential PET-MAD, first guess at the structure, which DFT may not use (6 atoms): 10 s on 4 vCPUs (AMD EPYC).", "r²SCAN single point, 5 runs (6 atoms): from 4 s (80 k-points, spin-polarised) to 14 s (784 k-points) on 4 vCPUs (AMD EPYC), summing to 44 s.", "r²SCAN relaxation (6 atoms, 7×7×7 k-mesh, 5 steps): 7 s on 4 vCPUs (AMD EPYC).", "r²SCAN single point with band energies (6 atoms, 500 k-points, bands at 247 k-points): 33 s on 4 vCPUs (AMD EPYC).", "Together these used 6.3 vCPU-minutes."]}}